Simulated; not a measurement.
{"formula": "MnFeBr6", "space_group": "C2/c", "property": "magnetic ground state among collinear orders", "method": {"name": "r²SCAN+U+rVV10 (U = 1.7 eV on Mn and 2.5 eV on Fe)", "program": "dft", "known_error": "On oxides and halides with a U in our tests, it told rightly whether a magnet has a net moment or is an antiferromagnet in 158 of 184, missed measured ordered moments by 0.3 μB on average, and gave an order to 10 of 11 that really have none. Its competing phases and elements may have used any of our builds. Put on one zero, their energies agreed within 0.13 meV per atom in nine of ten, but about one magnetic run in fifty ended in another state."}, "notes": ["The moments are spins alone, and a site's is that within a sphere whose radius is about 0.4 of its atom's shortest bond.", "A label such as Br1 counts that element's sites, in the structure's order.", "In our tests on five chlorides and bromides, the gap in r²SCAN with a U was up to 1.5 eV too narrow."], "caution": "Some of these results are doubtful; see the notes after them.", "structure": {"cell": {"a": 6.601, "b": 10.952, "c": 12.263, "beta": 92.88}, "sites": [["Mn", "4e", 0, 0.1691, 0.25], ["Fe", "4e", 0, 0.5119, 0.25], ["Br", "8f", 0.146, 0.3342, 0.369], ["Br", "8f", 0.1708, 0.3412, 0.8752], ["Br", "8f", 0.1781, 0.0106, 0.3655]], "relaxed_in": "r²SCAN+U+rVV10 (U = 1.7 eV on Mn and 2.5 eV on Fe)", "starting_structure": "a calculated one, made by putting other elements into a structure from the Materials Project or the Crystallography Open Database and relaxing it with the learned potential PET-OMat"}, "values": {"magnetic_order": "antiferromagnetic", "kind_of_order_is_decided_in_this_method": true, "net_moment_μB_per_formula_unit": 0.0, "site_moments_μB": {"Mn": [4.01, -4.01], "Fe": [3.97, -3.97], "Br1": [0.16, -0.16], "Br2": [0.09, -0.09], "Br3": [0.14, -0.14]}, "list_of_orders": [{"order": "the ground state's order (spins opposed in all of the Fe–Mn pairs at 3.72 Å and all of the Fe–Fe pairs at 6.16 Å)", "energy_meV_per_magnetic_atom": -19.7}, {"order": "spins opposed in all of the Fe–Mn pairs at 3.72 Å and half of the Fe–Fe pairs at 6.16 Å", "energy_meV_per_magnetic_atom": -19.1}, {"order": "Fe opposed to Mn (spins opposed in all of the Fe–Mn pairs at 3.72 Å and none of the Fe–Fe pairs at 6.16 Å)", "energy_meV_per_magnetic_atom": -18.4}, {"order": "parallel spins", "energy_meV_per_magnetic_atom": 0}]}, "ground_state": {"method": "r²SCAN+U+rVV10", "program": "dft", "energy_above_hull_meV_per_atom": 37}, "notes_on_the_results": {"notes": ["By their coarse meshes of k-points, the list's energies can be several meV off.", "The crystal's relaxation began in space group P-31c with 16 atoms in the primitive cell, and didn't keep that symmetry.", "Spins are opposed in all of the Fe–Mn pairs at 3.72 Å and in all at 3.75 Å.", "This is the lowest state found from 22 collinear starts. The list's distances and energies, per Mn or Fe atom, are from rougher runs with fewer k-points, on the structure relaxed from parallel spins. With the two compared states relaxed and with the full k-points, this state lies 21 meV per Mn or Fe atom below parallel spins. The list leaves out further states, from −15.8 up.", "The electrons with a U may settle in several states, and this is the lowest that a search found in this cell."]}}